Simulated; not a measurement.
{"formula": "NiPt2O2(AsO4)", "space_group": "C2/c", "property": "Bader charges", "method": {"name": "r²SCAN+U (U = 2.4 eV on Ni), with Bader's analysis of the density", "program": "our DFT code", "known_error": "In our tests on over 100 crystals, our DFT code's and VASP's mean charges of an element differed by 0.01 e in the median, and by about 0.3 e at most, in perchlorates, where our DFT code's match a calculation with all the electrons."}, "notes": ["Sites are numbered by element in the order of the structure's list, and are given only where an element's atoms differ by 0.05 e or more.", "A Bader charge is not an oxidation state: in a salt it's usually smaller, and in an alloy it also counts how the atoms share the space.", "Our own script averages the atoms' charges, and gives any maximum of the density on a bond between two like atoms of a non-metal or metalloid to those atoms.", "Electrons between the atoms, as in an electride, count as an atom's unless the density has a maximum there.", "The values leave out spin–orbit coupling.", "The remaining notes are on the crystal's structure and ground state.", "r²SCAN+U can choose the wrong magnetic order, or give one to a crystal that really has none."], "caution": "The crystal's structure or ground state is in some doubt; see the notes after the results.", "structure": {"cell": {"a": 12.531, "b": 7.047, "c": 5.393, "beta": 106.29}, "sites": [["Ni", "4e", 0, 0.1059, 0.25], ["Pt", "8f", 0.2468, 0.3236, 0.2186], ["As", "4e", 0, 0.688, 0.25], ["O", "8f", 0.0845, 0.129, 0.6514], ["O", "8f", 0.0865, 0.2867, 0.1082], ["O", "8f", 0.2227, 0.4185, 0.5769]], "relaxed_in": "r²SCAN+U (U = 2.4 eV on Ni)", "starting_structure": "a calculated one from the Alexandria database"}, "values": {"mean_charges_e": {"Ni": 1.37, "Pt": 1.37, "As": 1.93, "O": -1.01}, "charges_of_unlike_sites_e": {"O1": -1.13, "O2": -1.01, "O3": -0.88}, "mean_basin_volumes_Å3": {"Ni": 8.9, "Pt": 13.5, "As": 13.3, "O": 10.8}}, "ground_state": {"method": "r²SCAN+U", "program": "our DFT code", "energy_above_hull_meV_per_atom": 143, "magnetic_order": "antiferromagnetic"}, "notes_on_the_results": {"notes": ["The remaining notes are on the crystal's structure and ground state.", "The crystal comes out as a metal with its U, which suits insulators: a U favours moments, and an order of charges or orbitals that would open a gap can be missed."]}, "run_times": {"this_property": ["Our DFT code, r²SCAN+U single point with Bader charges (20 atoms, 392 k-points, spin-polarised): 2.0 min on 16 vCPUs (AMD EPYC)."]}}